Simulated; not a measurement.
{"formula": "HfGe2F8", "space_group": "C2/m", "property": "effective masses", "method": {"name": "r²SCAN+rVV10 without spin–orbit coupling or phonons, as the bare bands' conductivity masses, averaged over each edge's carriers at 300 K", "program": "The DFT code and BoltzTraP2 26.3.1", "known_error": "In our tests against HSE06 with spin–orbit coupling, r²SCAN's mean masses were 8% off for the electrons of 12 semiconductors and 13% off for the holes of nine, which were mostly too light."}, "notes": ["The layers lie in the ab plane.", "A carrier's mass is the harmonic mean over directions.", "The distance to the next band is the least at one k-point, among the states within 0.1 eV of the edge.", "Coordinates of k are in the reciprocal axes of the conventional cell.", "The remaining notes are on the crystal's structure and ground state.", "The gap of a halide in r²SCAN+rVV10 is typically 25 to 35% too narrow, by our tests."], "values": {"electron_mass_mₑ": 1.1, "electron_masses_by_direction_mₑ": {"at 11° from [10−1]": 0.47, "at 22° from [101]": 2.1, "along b": 28}, "electron_mass_within_layers_mₑ": 1.2, "electron_density_of_states_mass_mₑ": 3.6, "effective_density_of_conduction_states_at_300_K_per_cm3": 1.7e+20, "conduction_bottom_at": "zone-boundary point k = (0.5, 0.5, −0.5)", "distance_to_the_next_conduction_band_eV": 0.3, "hole_mass_mₑ": 2.6, "hole_masses_by_direction_mₑ": {"at 2° from c": 2.5, "along b": 2.6, "at 2° from the normal to the bc plane": 2.8}, "hole_mass_within_layers_mₑ": 2.7, "hole_density_of_states_mass_mₑ": 5.2, "effective_density_of_valence_states_at_300_K_per_cm3": 3e+20, "valence_top_at": "near k = (0.75, 0, −0.36)", "distance_to_the_next_valence_band_eV": 0.28}, "structure": {"cell": {"a": 9.212, "b": 7.24, "c": 5.093, "beta": 104.22}, "sites": [["Hf", "2a", 0, 0, 0], ["Ge", "4i", 0.3565, 0, 0.7154], ["F", "4i", 0.1309, 0, 0.7346], ["F", "4i", 0.3843, 0, 0.0846], ["F", "8j", 0.1279, 0.1963, 0.218]], "relaxed_in": "r²SCAN+rVV10", "starting_structure": "a calculated one from the Alexandria database"}, "ground_state": {"method": "r²SCAN+rVV10", "program": "dft", "energy_above_hull_meV_per_atom": 76, "magnetic_order": "none"}, "run_times": {"this_property": ["r²SCAN+rVV10 single point with band energies, 5 runs (11 atoms, 60 k-points): from 7 s (bands at 97 k-points) to 15 s (bands at 320 k-points) on 16 vCPUs (AMD EPYC), summing to 56 s.", "BoltzTraP2, band interpolation and Boltzmann transport (11 atoms, 4 bands, 609 irreducible k-points): 8 s on 4 vCPUs (AMD EPYC).", "Together these used 15 vCPU-minutes."]}}